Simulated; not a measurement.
{"formula": "La4Ti3O12", "space_group": "R-3", "property": "core-level binding energy in X-ray photoemission", "of": {"line": "La 3d5/2"}, "method": {"name": "HSE06 without the valence electrons' spin–orbit coupling, with a core electron taken out of one atom in a supercell of 76 atoms, and the valence electrons relaxed (ΔSCF)", "program": "dft", "known_error": "In our tests without moments, this calculation in HSE06 put 15 measured lines of elements past Ti too low by 0.4 to 2.8 eV, so only differences between one element's crystals should be set against measurements."}, "notes": ["The hole leaves the supercell charged. The DFT code adds 0.39 eV for its periodic images, with the electrons' permittivity of 5.0 to 5.7 that it gives in r²SCAN.", "Counted from the valence band's top, an energy tells as much of that top as of the atom's charge, and a spectrum that is counted from the Fermi level would lie higher.", "A real line of La is often split, since a hole can change the filling of the f shell or couple to it, and this gives only one energy for it.", "The sites of La are numbered as the structure lists them, and a value without a site is the mean over its atoms.", "The energies are the calculation's own, with no measured line to set their scale. In the supercell, the DFT code's search for a lower state of the electrons was off. Satellites, vibrations and surfaces are left out.", "The remaining notes are on the crystal's structure and ground state.", "In a wide-gap oxide of Ti, V, Nb, Ta, Mo or W, the gap in r²SCAN is typically 0 to 15% below the measured edge of absorption, by our tests."], "values": {"binding_energy_from_the_valence_band_top_eV": 827.17, "binding_energy_from_the_valence_band_top_by_site_eV": {"La1": 827.25, "La2": 827.09}, "counted_from": "the valence band's top"}, "structure": {"cell": {"a": 5.562, "c": 26.213}, "sites": [["La", "6c", 0, 0, 0.134], ["La", "6c", 0, 0, 0.2877], ["Ti", "3a", 0, 0, 0], ["Ti", "6c", 0, 0, 0.4245], ["O", "18f", -0.001, 0.4408, 0.2921], ["O", "18f", 0.0057, 0.5698, 0.8778]], "relaxed_in": "r²SCAN", "starting_structure": "a measured one from the Crystallography Open Database"}, "ground_state": {"method": "r²SCAN", "program": "dft", "energy_above_hull_meV_per_atom": 9, "magnetic_order": "none"}, "notes_on_the_results": {"notes": ["The same calculation in plain r²SCAN gives a mean of 829.45 eV. Part of that difference is the core's own, and alike in all of the element's crystals."]}, "run_times": {"this_property": ["HSE06 single point (19 atoms, 36 k-points): 18 s on 16 vCPUs (AMD EPYC).", "r²SCAN DFPT permittivity and Born charges with their ground state (19 atoms, 49 k-points, 49-point k-mesh for the density and further k-points of its own for the field's response): 10 s on 16 vCPUs (AMD EPYC).", "pydefect, image-charge correction: 1 s on 4 vCPUs (AMD EPYC).", "HSE06 ΔSCF core-level binding energy from a ground state and a spin-polarised core-hole run, 2 runs (76 atoms, 9 k-points): 52 to 64 min each on 16 vCPUs (AMD EPYC).", "r²SCAN single point (19 atoms, 36 k-points): 7 s on 4 vCPUs (AMD EPYC).", "r²SCAN ΔSCF core-level binding energy from a ground state and a spin-polarised core-hole run, 2 runs (76 atoms, 9 k-points): 94 s to 1.7 min each on 16 vCPUs (AMD EPYC).", "Together these used 32 vCPU-hours."]}}